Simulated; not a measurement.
{"what": "Decomposition of AlH2(iPr-amd) in the gas", "formula": "AlC8H19N2", "abbreviations": {"iPr-amd": "N,N'-diisopropylacetamidinate, C8H17N2"}, "about": "The first step by which one uncharged molecule falls into two, in the gas, which competes with atomic layer deposition. Routes of several steps, chains of radicals, reactions between molecules and those on surfaces weren't searched, and any of them can be far faster. The molecule is a precursor, a co-reactant or a possible by-product of a cycle that deposits a conductor, and may never have been made. Formulas show which atoms are joined, and no multiple bonds.", "method": {"program": "The DFT code, in Gaussian basis sets, with all electrons and scalar relativity (X2C), but for the values that are marked as in plane waves.", "search": "The learned potential OrbMol-v2 searched each species' shapes, conformers and spins. It also ranked the breaking of every bond outside a ring, and the usual eliminations, in which an atom or group moves through a ring of up to six to another that then leaves. It sought the saddles of up to six with low products. DFT followed the loss of each ligand from a metal, and what the potential found likeliest of the rest. Retro-ene steps, those that break two bonds of a ring, and most within one alkyl group weren't searched.", "structures": "The lowest few forms of each low spin, and the saddles, were relaxed in PBE0-D3(BJ), which also gave the harmonic vibrations. That used x2c-TZVPPall on C and H, and the energies' basis on other atoms.", "energies": "Single points on those structures, each with a search for lower electronic states, in x2c-TZVPPall (quadruple zeta from K on) with added diffuse functions, and with no counterpoise correction. Open shells are unrestricted, and so is a singlet where that lowers it. Each species has the spin that is lowest in ωB97M-V, which is the main method, and a saddle has the molecule's. ωB97M(2) is a double hybrid, which can fail badly for a partly filled d shell.", "CCSD(T)": "On restricted Hartree–Fock orbitals, in x2c-TZVPPall, plus MP2's change on going to x2c-QZVPPall with added diffuse functions. Hf to Hg instead have cc-pwCVTZ-PP and cc-pwCVQZ-PP, with core potentials. The valence is correlated, with any shells just under it. It isn't extrapolated to a complete basis.", "plane_waves": "Four functionals that are used on metals' surfaces are shown for comparison, and enter no rate. They are PAW single points on the same structures and spins, with 10 Å or more between periodic images, and cutoffs centred on 510 or 570 eV. RPBE has no dispersion, and optB88-vdW is close kin to rev-vdW-DF2, so their agreement shows little.", "thermal_terms": "An ideal gas of rigid rotors with unscaled harmonic vibrations, in one conformer. The entropy of modes under about 100 cm⁻¹ is damped by Grimme's formula. All the methods share these terms, and the spin–orbit shift.", "charges_and_bond_orders": "Intrinsic charges come from the DFT code's own form of intrinsic atomic orbitals, and bond orders are Wiberg–Mayer indices in similar orbitals.", "rates": "A channel with a saddle has transition-state theory's rate, with no tunnelling. One without is a rough ceiling, as no path was calculated: the equilibrium constant, times the rate at which its products would rejoin at every collision of hard spheres 5 Å across. That ceiling and kT/h cap every channel. A barrier to rejoining, a change of spin or the need to line up can make the real rate lower by powers of ten. Each is then slowed to 100 Pa of N2 by Lindemann and Hinshelwood's formula, with strong collisions and harmonic states. They're forward rates alone, and an error of 10 kJ/mol changes one 8-fold at 300 °C. The shared entropies' error can be tenfold too, and isn't in the spread."}, "check_against_measurements": "A check on 9 measured activation energies (of β-hydride elimination from alkyls of B, Al and Ga, and of the decay of SiH4, Si2H6 and GeH4) missed its marks, as only 5 gave a saddle in PBE0. With ωB97M-V added for such saddles, 9 of the same cases give one, and ωB97M-V is off by a mean of 10 kJ/mol (6.3%), and most on Si2H6, whose saddle lies under its products. Its changes between like molecules are 83% off, and too few are clear for a verdict. On 36 measured main-group bond enthalpies (nearly all to H, halogens or alkyls, and none of them to Ga or In), ωB97M-V is off by a mean of 10 kJ/mol (3.1%), and passes the marks that were set beforehand. Against 5 measured rates of silanes' and aluminium alkyls' eliminations at high pressure, the rates were off by a mean factor of 18.1 in ωB97M-V, 19.8 in PBE0-D3(BJ) and 86.0 in r²SCAN-D4. As free-energy barriers, in ωB97M-V, 8 differences between them of over 0.2 eV (0.68 on average) were 29% off, and 100% had the right sign. So ωB97M-V missed our pass mark (tenfold, with differences under 50% off and 85% right in sign). No transition metal's rate was checked, nor the slowing at low pressure.", "searched": {"starts_of_the_molecule": 36, "channels_ranked_by_the_learned_potential": 17, "saddles_sought": 6, "saddles_that_it_found": 6}, "doubts": ["Some of these results are doubtful; see the notes after them."], "channels": [{"reaction": "AlH2(iPr-amd) → AlH2(CH3) + CH3CH(CH3)NC(CH3)NCHCH3", "how": "C moves from C to Al, in a form in which a ligand has partly or wholly let go of the metal", "products_less_the_molecule": {"enthalpy_at_298_K_kJ_per_mol": {"ωB97M-V": 270.8, "PBE0-D3(BJ)": 281.7, "r²SCAN-D4": 275.8, "ωB97M(2)": 271.5, "CCSD(T)": 270.1}, "agreement": "They agree on its sign, and span 12 kJ/mol, or 4% of ωB97M-V's.", "the_same_in_plane_waves": {"rev-vdW-DF2": 259.8, "r²SCAN+rVV10": 280.7, "optB88-vdW": 259.7, "RPBE": 204.4}, "PBE0-D3(BJ)_entropy_at_298_K_and_1_bar_J_per_mol_K": 215}, "saddle": {"notes": "It's the lowest of 24 tries with the learned potential, refined in PBE0-D3(BJ). Only the potential's own saddle, which lies close by, was followed downhill to both sides. At the saddle these bonds of the molecule are already open: Al–N (3.14 Å). So it may join an isomer of the molecule to a complex of the products. The opening's own barrier wasn't calculated, which makes the rate a ceiling for this route, and another molecule's saddle may be of another kind. In ωB97M-V's enthalpy it lies below the separate products.", "over_the_molecule": {"enthalpy_at_298_K_kJ_per_mol": {"ωB97M-V": 223.1, "PBE0-D3(BJ)": 216.7, "r²SCAN-D4": 204.4, "ωB97M(2)": 228.2, "CCSD(T)": 228.6}, "agreement": "They agree on its sign, and span 24 kJ/mol, or 11% of ωB97M-V's.", "the_same_in_plane_waves": {"rev-vdW-DF2": 203.1, "r²SCAN+rVV10": 205.6, "optB88-vdW": 202.5, "RPBE": 207.2}, "PBE0-D3(BJ)_entropy_at_298_K_and_1_bar_J_per_mol_K": -15}, "in_PBE0-D3(BJ)": {"imaginary_wavenumber_cm⁻¹": 441, "breaking": [{"bond": "C–C", "length_Å": 2.134, "PBE0_order": 0.41}, {"bond": "Al–N", "length_Å": 3.137, "PBE0_order": 0.03}], "forming": [{"bond": "Al–C", "length_Å": 2.111, "PBE0_order": 0.47}], "atoms_Å": "Al 0.000 0.000 0.000; C -2.313 -0.493 3.565; H -3.367 -0.410 3.292; H -2.196 -1.338 4.238; H -2.033 0.426 4.081; C -1.474 -0.741 2.349; N -0.914 -1.943 2.287; C -0.408 -2.338 1.120; H -0.940 -2.052 0.203; C 0.176 -3.712 1.073; H 0.627 -3.935 0.108; H 0.905 -3.857 1.869; H -0.643 -4.416 1.241; C 1.442 -1.337 0.767; H 1.986 -0.396 0.545; H 1.687 -1.552 1.803; H 1.865 -2.085 0.104; N -1.283 0.182 1.421; C -1.940 1.490 1.561; H -2.836 1.360 2.171; C -2.390 1.989 0.198; H -3.045 1.264 -0.288; H -2.934 2.929 0.305; H -1.535 2.178 -0.457; C -1.026 2.494 2.251; H -0.715 2.136 3.233; H -1.542 3.448 2.382; H -0.132 2.664 1.650; H 0.748 1.410 -0.137; H -0.585 -0.595 -1.361"}}, "ceiling_on_the_forward_rate_at_300_°C": {"log10_per_s_in_100_Pa_of_N2": {"ωB97M-V": -7.7, "PBE0-D3(BJ)": -7.1, "r²SCAN-D4": -6.0, "ωB97M(2)": -8.2, "CCSD(T)": -8.2}, "in_ωB97M-V": {"at_high_pressure": {"log10_per_s": -7.7, "Arrhenius_energy_kJ_per_mol": 233, "log10_of_the_prefactor_per_s": 13.5}, "log10_of_the_share_of_10_Pa_of_this_reactant_that_this_step_alone_would_split_at_equilibrium": -4.6}}}, {"reaction": "AlH2(iPr-amd) → AlH(CH3CH(CH3)NC(CH2)NCH(CH3)CH3) + H2", "how": "H moves from C to H through a ring of 6 atoms, and the bond between that H and Al breaks", "products_less_the_molecule": {"enthalpy_at_298_K_kJ_per_mol": {"ωB97M-V": 159.7, "PBE0-D3(BJ)": 165.9, "r²SCAN-D4": 160.0, "ωB97M(2)": 161.0, "CCSD(T)": 156.7}, "agreement": "They agree on its sign, and span 9 kJ/mol, or 6% of ωB97M-V's.", "the_same_in_plane_waves": {"rev-vdW-DF2": 144.9, "r²SCAN+rVV10": 160.3, "optB88-vdW": 146.7, "RPBE": 143.5}, "PBE0-D3(BJ)_entropy_at_298_K_and_1_bar_J_per_mol_K": 106}, "saddle": {"notes": "It's the lowest of 32 tries with the learned potential, refined in PBE0-D3(BJ). Only the potential's own saddle, which lies close by, was followed downhill to both sides.", "over_the_molecule": {"enthalpy_at_298_K_kJ_per_mol": {"ωB97M-V": 214.2, "PBE0-D3(BJ)": 202.0, "r²SCAN-D4": 194.7, "ωB97M(2)": 216.9, "CCSD(T)": 214.8}, "agreement": "They agree on its sign, and span 22 kJ/mol, or 10% of ωB97M-V's.", "the_same_in_plane_waves": {"rev-vdW-DF2": 185.6, "r²SCAN+rVV10": 194.5, "optB88-vdW": 192.8, "RPBE": 201.6}, "PBE0-D3(BJ)_entropy_at_298_K_and_1_bar_J_per_mol_K": -30}, "in_PBE0-D3(BJ)": {"imaginary_wavenumber_cm⁻¹": 560, "breaking": [{"bond": "C–H", "length_Å": 1.692, "PBE0_order": 0.28}, {"bond": "Al–H", "length_Å": 1.963, "PBE0_order": 0.33}], "forming": [{"bond": "H–H", "length_Å": 0.931, "PBE0_order": 0.57}], "atoms_Å": "Al 0.000 0.000 0.000; C -1.884 -1.072 2.431; H -1.940 -2.121 2.683; H -2.621 -0.434 2.898; H -2.087 -0.940 0.757; C -0.684 -0.531 1.994; N 0.272 -1.258 1.325; C 0.311 -2.702 1.388; H -0.701 -3.113 1.253; C 0.847 -3.172 2.732; H 0.850 -4.262 2.789; H 1.869 -2.814 2.870; H 0.242 -2.787 3.554; C 1.173 -3.214 0.249; H 0.764 -2.915 -0.720; H 2.186 -2.813 0.330; H 1.232 -4.303 0.265; N -0.549 0.775 1.585; C -1.504 1.792 1.962; H -2.530 1.414 1.831; C -1.331 2.985 1.040; H -1.508 2.707 -0.002; H -2.033 3.780 1.298; H -0.317 3.383 1.122; C -1.321 2.195 3.417; H -1.423 1.335 4.080; H -2.061 2.943 3.709; H -0.324 2.616 3.564; H 0.680 0.447 -1.348; H -1.822 -0.722 -0.109"}}, "forward_rate_at_300_°C": {"log10_per_s_in_100_Pa_of_N2": {"ωB97M-V": -7.8, "PBE0-D3(BJ)": -6.7, "r²SCAN-D4": -6.1, "ωB97M(2)": -8.1, "CCSD(T)": -7.9}, "in_ωB97M-V": {"at_high_pressure": {"log10_per_s": -7.8, "Arrhenius_energy_kJ_per_mol": 222, "log10_of_the_prefactor_per_s": 12.4}, "log10_of_the_share_of_10_Pa_of_this_reactant_that_this_step_alone_would_split_at_equilibrium": -2.4}}}, {"reaction": "AlH2(iPr-amd) → AlH2(CH3CH(CH3)NC(CH3)NCHCH3) + CH3", "how": "a covalent bond breaks", "products_less_the_molecule": {"enthalpy_at_298_K_kJ_per_mol": {"ωB97M-V": 325.8, "PBE0-D3(BJ)": 308.0, "r²SCAN-D4": 282.2, "ωB97M(2)": 333.4, "CCSD(T)": 327.0}, "agreement": "They agree on its sign, and span 51 kJ/mol, or 16% of ωB97M-V's.", "the_same_in_plane_waves": {"rev-vdW-DF2": 301.7, "r²SCAN+rVV10": 284.6, "optB88-vdW": 296.1, "RPBE": 262.1}, "PBE0-D3(BJ)_entropy_at_298_K_and_1_bar_J_per_mol_K": 186}, "ceiling_on_the_forward_rate_at_300_°C": {"log10_per_s_in_100_Pa_of_N2": {"ωB97M-V": -9.8, "PBE0-D3(BJ)": -8.2, "r²SCAN-D4": -5.8, "ωB97M(2)": -10.5, "CCSD(T)": -9.9}, "in_ωB97M-V": {"at_high_pressure": {"log10_per_s": -9.8, "Arrhenius_energy_kJ_per_mol": 328, "log10_of_the_prefactor_per_s": 20.1}, "log10_of_the_share_of_10_Pa_of_this_reactant_that_this_step_alone_would_split_at_equilibrium": -7.9}}}, {"reaction": "AlH2(iPr-amd) → AlH2(CH3) + CH3CH(CH3)NCNCH(CH3)CH3", "how": "C moves from C to Al, in a form in which a ligand has partly or wholly let go of the metal", "products_less_the_molecule": {"enthalpy_at_298_K_kJ_per_mol": {"ωB97M-V": 270.9, "PBE0-D3(BJ)": 274.8, "r²SCAN-D4": 264.2, "ωB97M(2)": 269.4, "CCSD(T)": 272.9}, "agreement": "They agree on its sign, and span 11 kJ/mol, or 4% of ωB97M-V's.", "the_same_in_plane_waves": {"rev-vdW-DF2": 252.9, "r²SCAN+rVV10": 269.8, "optB88-vdW": 252.3, "RPBE": 196.1}, "PBE0-D3(BJ)_entropy_at_298_K_and_1_bar_J_per_mol_K": 209}, "saddle": {"notes": "It's the lowest of 32 tries with the learned potential, refined in PBE0-D3(BJ). Only the potential's own saddle, which lies close by, was followed downhill to both sides. At the saddle these bonds of the molecule are already open: Al–N (3.61 Å). So it may join an isomer of the molecule to a complex of the products. The opening's own barrier wasn't calculated, which makes the rate a ceiling for this route, and another molecule's saddle may be of another kind. In ωB97M-V's enthalpy it lies below the separate products.", "over_the_molecule": {"enthalpy_at_298_K_kJ_per_mol": {"ωB97M-V": 252.0, "PBE0-D3(BJ)": 244.6, "r²SCAN-D4": 228.3, "ωB97M(2)": 252.7, "CCSD(T)": 252.0}, "agreement": "They agree on its sign, and span 24 kJ/mol, or 10% of ωB97M-V's.", "the_same_in_plane_waves": {"rev-vdW-DF2": 223.4, "r²SCAN+rVV10": 230.3, "optB88-vdW": 222.1, "RPBE": 210.1}, "PBE0-D3(BJ)_entropy_at_298_K_and_1_bar_J_per_mol_K": 10}, "in_PBE0-D3(BJ)": {"imaginary_wavenumber_cm⁻¹": 430, "breaking": [{"bond": "C–C", "length_Å": 2.124, "PBE0_order": 0.34}, {"bond": "Al–N", "length_Å": 3.606, "PBE0_order": 0.06}], "forming": [{"bond": "Al–C", "length_Å": 2.101, "PBE0_order": 0.47}], "atoms_Å": "Al 0.000 0.000 0.000; C 0.253 -2.075 -0.207; H 1.110 -2.534 -0.696; H 0.580 -1.929 0.841; H -0.575 -2.778 -0.145; C -0.468 -1.248 -2.025; N -0.635 -2.135 -2.835; C -0.156 -3.468 -3.069; H -0.097 -3.984 -2.104; C 1.233 -3.428 -3.689; H 1.603 -4.441 -3.856; H 1.202 -2.910 -4.649; H 1.938 -2.906 -3.041; C -1.144 -4.209 -3.951; H -2.132 -4.233 -3.491; H -1.231 -3.715 -4.921; H -0.811 -5.235 -4.114; N -0.612 0.011 -1.777; C -0.976 0.933 -2.857; H -1.830 0.499 -3.389; C 0.176 1.105 -3.832; H 0.467 0.147 -4.263; H -0.111 1.772 -4.647; H 1.041 1.535 -3.322; C -1.395 2.247 -2.229; H -2.224 2.104 -1.536; H -1.703 2.955 -2.999; H -0.559 2.690 -1.680; H -1.128 0.275 1.089; H 1.440 0.664 0.163"}}, "ceiling_on_the_forward_rate_at_300_°C": {"log10_per_s_in_100_Pa_of_N2": {"ωB97M-V": -9.4, "PBE0-D3(BJ)": -8.7, "r²SCAN-D4": -7.2, "ωB97M(2)": -9.4, "CCSD(T)": -9.3}, "in_ωB97M-V": {"at_high_pressure": {"log10_per_s": -9.4, "Arrhenius_energy_kJ_per_mol": 257, "log10_of_the_prefactor_per_s": 14.1}, "log10_of_the_share_of_10_Pa_of_this_reactant_that_this_step_alone_would_split_at_equilibrium": -4.9}}}, {"reaction": "AlH2(iPr-amd) → AlH(iPr-amd) + H", "how": "a ligand leaves the metal", "products_less_the_molecule": {"enthalpy_at_298_K_kJ_per_mol": {"ωB97M-V": 376.9, "PBE0-D3(BJ)": 346.5, "r²SCAN-D4": 348.5, "ωB97M(2)": 368.5, "CCSD(T)": 366.4}, "agreement": "They agree on its sign, and span 30 kJ/mol, or 8% of ωB97M-V's.", "the_same_in_plane_waves": {"rev-vdW-DF2": 355.3, "r²SCAN+rVV10": 347.8, "optB88-vdW": 357.1, "RPBE": 334.3}, "PBE0-D3(BJ)_entropy_at_298_K_and_1_bar_J_per_mol_K": 122}, "ceiling_on_the_forward_rate_at_300_°C": {"log10_per_s_in_100_Pa_of_N2": {"ωB97M-V": -17.3, "PBE0-D3(BJ)": -14.6, "r²SCAN-D4": -14.8, "ωB97M(2)": -16.6, "CCSD(T)": -16.4}, "in_ωB97M-V": {"at_high_pressure": {"log10_per_s": -17.3, "Arrhenius_energy_kJ_per_mol": 377, "log10_of_the_prefactor_per_s": 17.1}, "log10_of_the_share_of_10_Pa_of_this_reactant_that_this_step_alone_would_split_at_equilibrium": -11.9}}}, {"reaction": "AlH2(iPr-amd) → AlH2 + iPr-amd", "how": "a ligand leaves the metal", "products_less_the_molecule": {"enthalpy_at_298_K_kJ_per_mol": {"ωB97M-V": 515.0, "PBE0-D3(BJ)": 492.5, "r²SCAN-D4": 485.2, "ωB97M(2)": 513.2, "CCSD(T)": 508.7}, "agreement": "They agree on its sign, and span 30 kJ/mol, or 6% of ωB97M-V's.", "the_same_in_plane_waves": {"rev-vdW-DF2": 478.1, "r²SCAN+rVV10": 487.9, "optB88-vdW": 478.4, "RPBE": 433.4}, "PBE0-D3(BJ)_entropy_at_298_K_and_1_bar_J_per_mol_K": 187}, "ceiling_on_the_forward_rate_at_300_°C": {"log10_per_s_in_100_Pa_of_N2": {"ωB97M-V": -27.2, "PBE0-D3(BJ)": -25.1, "r²SCAN-D4": -24.5, "ωB97M(2)": -27.0, "CCSD(T)": -26.6}, "in_ωB97M-V": {"at_high_pressure": {"log10_per_s": -27.2, "Arrhenius_energy_kJ_per_mol": 514, "log10_of_the_prefactor_per_s": 19.7}, "log10_of_the_share_of_10_Pa_of_this_reactant_that_this_step_alone_would_split_at_equilibrium": -16.5}}}], "these_channels_together": {"conditions": "10 Pa of the vapour in 100 Pa of N2. In ωB97M-V at 300 °C the fastest is AlH2(iPr-amd) → AlH2(CH3) + CH3CH(CH3)NC(CH3)NCHCH3, which has only a ceiling. It's for single molecules, with no oligomer counted.", "fastest_of_them_at_300_°C": {"ωB97M-V": "AlH2(iPr-amd) → AlH2(CH3) + CH3CH(CH3)NC(CH3)NCHCH3", "PBE0-D3(BJ)": "AlH2(iPr-amd) → AlH(CH3CH(CH3)NC(CH2)NCH(CH3)CH3) + H2", "r²SCAN-D4": "AlH2(iPr-amd) → AlH2(CH3CH(CH3)NC(CH3)NCHCH3) + CH3", "ωB97M(2)": "AlH2(iPr-amd) → AlH(CH3CH(CH3)NC(CH2)NCH(CH3)CH3) + H2", "CCSD(T)": "AlH2(iPr-amd) → AlH(CH3CH(CH3)NC(CH2)NCH(CH3)CH3) + H2"}, "log10_of_the_ceiling_on_the_forward_rate_per_s": {"100 °C": {"ωB97M-V": -18.5, "PBE0-D3(BJ)": -16.9, "r²SCAN-D4": -15.9, "ωB97M(2)": -18.9, "CCSD(T)": -18.6}, "200 °C": {"ωB97M-V": -11.8, "PBE0-D3(BJ)": -10.7, "r²SCAN-D4": -9.7, "ωB97M(2)": -12.2, "CCSD(T)": -12.1}, "300 °C": {"ωB97M-V": -7.5, "PBE0-D3(BJ)": -6.6, "r²SCAN-D4": -5.5, "ωB97M(2)": -7.8, "CCSD(T)": -7.7}, "400 °C": {"ωB97M-V": -4.3, "PBE0-D3(BJ)": -3.5, "r²SCAN-D4": -1.9, "ωB97M(2)": -4.7, "CCSD(T)": -4.5}}, "spread_across_methods_in_powers_of_ten": {"100 °C": 3.1, "200 °C": 2.5, "300 °C": 2.3, "400 °C": 2.7}, "°C_at_which_the_ceiling_on_the_forward_rate_reaches_0.01_per_s": {"ωB97M-V": 490, "PBE0-D3(BJ)": 450, "r²SCAN-D4": 400, "ωB97M(2)": 505, "CCSD(T)": 495}, "°C_at_which_AlH2(iPr-amd) → AlH2(CH3) + CH3CH(CH3)NC(CH3)NCHCH3_alone_would_split_1%_of_10_Pa_of_its_reactant_at_equilibrium": {"ωB97M-V": 455, "PBE0-D3(BJ)": 485, "r²SCAN-D4": 470, "ωB97M(2)": 455, "CCSD(T)": 455}}, "species": [{"species": "AlH2(iPr-amd)", "spin_in_ωB97M-V": "singlet", "in_PBE0-D3(BJ)": {"ligands": [{"ligand": "iPr-amd", "count": 1, "distances_Å": {"Al–N": [1.929, 1.932]}, "summed_bond_order": 1.04, "intrinsic_charge_e": -0.28}, {"ligand": "H", "count": 2, "distances_Å": {"Al–H": [1.594]}, "summed_bond_order": 0.9, "intrinsic_charge_e": -0.26}], "centre's_charge_e": {"intrinsic": 0.79, "Bader": 2.34}, "dipole_moment_D": 4.42, "highest_filled_level_eV": -6.32, "orbital_gap_eV": 5.92, "zero_point_energy_kJ_per_mol": 679.6, "entropy_at_298_K_J_per_mol_K": 494, "atoms_Å": "Al 0.000 0.000 0.000; C -2.944 -1.445 1.994; H -2.785 -2.487 2.260; H -3.106 -0.868 2.905; H -3.854 -1.376 1.395; C -1.790 -0.893 1.225; N -0.775 -1.602 0.751; C -0.656 -3.039 0.789; H -0.995 -3.408 1.766; C 0.810 -3.408 0.639; H 0.945 -4.489 0.687; H 1.189 -3.062 -0.326; H 1.409 -2.945 1.424; C -1.501 -3.697 -0.295; H -2.558 -3.451 -0.177; H -1.183 -3.346 -1.279; H -1.398 -4.784 -0.265; N -1.654 0.389 0.914; C -2.522 1.447 1.369; H -3.533 1.047 1.515; C -2.594 2.523 0.299; H -2.958 2.112 -0.643; H -3.255 3.334 0.607; H -1.601 2.945 0.121; C -2.036 2.024 2.694; H -1.993 1.256 3.468; H -2.697 2.822 3.039; H -1.031 2.433 2.576; H 1.309 0.522 0.745; H -0.079 0.087 -1.590"}}, {"species": "AlH(iPr-amd)", "spin_in_ωB97M-V": "doublet", "in_PBE0-D3(BJ)": {"ligands": [{"ligand": "iPr-amd", "count": 1, "distances_Å": {"Al–N": [1.933, 1.935]}, "summed_bond_order": 1.1, "intrinsic_charge_e": -0.28}, {"ligand": "H", "count": 1, "distances_Å": {"Al–H": [1.603]}, "summed_bond_order": 0.91, "intrinsic_charge_e": -0.24}], "centre's_charge_e": {"intrinsic": 0.52, "Bader": 1.62}, "atoms_Å": "Al 0.000 0.000 0.000; C -2.978 -1.388 1.992; H -3.603 -0.600 2.406; H -3.600 -2.054 1.393; H -2.571 -1.975 2.819; C -1.864 -0.829 1.172; N -1.504 0.448 1.132; C -2.045 1.505 1.951; H -3.134 1.388 2.018; C -1.763 2.834 1.273; H -2.173 3.662 1.853; H -0.684 2.988 1.180; H -2.196 2.859 0.272; C -1.468 1.475 3.361; H -1.686 0.527 3.858; H -0.383 1.592 3.322; H -1.882 2.282 3.970; N -1.067 -1.560 0.402; C -1.236 -2.968 0.137; H -1.691 -3.449 1.012; C 0.127 -3.599 -0.088; H 0.770 -3.460 0.781; H 0.032 -4.668 -0.287; H 0.618 -3.137 -0.949; C -2.148 -3.193 -1.064; H -3.131 -2.746 -0.904; H -2.283 -4.259 -1.259; H -1.713 -2.730 -1.952; H -0.109 0.518 -1.513"}}, {"species": "H", "spin_in_ωB97M-V": "doublet"}, {"species": "AlH2", "spin_in_ωB97M-V": "doublet", "in_PBE0-D3(BJ)": {"ligands": [{"ligand": "H", "count": 2, "distances_Å": {"Al–H": [1.601]}, "summed_bond_order": 0.94, "intrinsic_charge_e": -0.22}], "centre's_charge_e": {"intrinsic": 0.43, "Bader": 1.45}, "atoms_Å": "Al 0.000 0.000 0.000; H 0.896 1.289 0.314; H -1.083 0.102 -1.176"}}, {"species": "iPr-amd", "spin_in_ωB97M-V": "doublet", "in_PBE0-D3(BJ)": {"bond_lengths_Å": {"C–H": [1.09, 1.1], "C–C": [1.51, 1.52, 1.53], "C–N": [1.32, 1.33, 1.44]}, "atoms_Å": "C 0.000 0.000 0.000; H 1.055 0.086 0.268; H -0.540 -0.434 0.837; H -0.375 1.010 -0.178; C -0.184 -0.879 -1.209; N 0.316 -0.614 -2.399; C 1.020 0.620 -2.627; H 1.411 1.052 -1.697; C 0.039 1.618 -3.239; H 0.549 2.557 -3.464; H -0.374 1.214 -4.165; H -0.789 1.828 -2.560; C 2.184 0.353 -3.568; H 2.729 1.276 -3.774; H 1.819 -0.057 -4.511; H 2.878 -0.367 -3.132; N -0.921 -1.972 -1.010; C -1.148 -2.871 -2.114; H -0.371 -2.765 -2.876; C -1.168 -4.294 -1.579; H -1.952 -4.409 -0.828; H -1.352 -5.001 -2.390; H -0.214 -4.548 -1.114; C -2.487 -2.502 -2.749; H -3.285 -2.529 -2.004; H -2.443 -1.500 -3.177; H -2.729 -3.211 -3.543"}}, {"species": "AlH2(CH3CH(CH3)NC(CH3)NCHCH3)", "spin_in_ωB97M-V": "doublet", "in_PBE0-D3(BJ)": {"ligands": [{"ligand": "CH3CH(CH3)NC(CH3)NCHCH3", "count": 1, "distances_Å": {"Al–N": [1.921, 1.957]}, "summed_bond_order": 1.02, "intrinsic_charge_e": -0.3}, {"ligand": "H", "count": 2, "distances_Å": {"Al–H": [1.591]}, "summed_bond_order": 0.9, "intrinsic_charge_e": -0.25}], "centre's_charge_e": {"intrinsic": 0.81, "Bader": 2.34}, "atoms_Å": "Al 0.000 0.000 0.000; C 0.785 2.072 2.890; H 1.703 1.475 2.828; H 0.811 2.776 2.050; H 0.830 2.652 3.812; C -0.429 1.224 2.857; H -1.108 1.185 3.700; N -0.678 0.470 1.774; C -1.725 -0.348 1.586; C -2.792 -0.538 2.598; H -3.232 0.427 2.864; H -3.579 -1.197 2.240; H -2.371 -0.962 3.514; N -1.645 -0.916 0.381; C -2.555 -1.910 -0.129; H -3.583 -1.629 0.134; C -2.263 -3.284 0.464; H -2.345 -3.272 1.552; H -2.961 -4.030 0.078; H -1.248 -3.593 0.207; C -2.452 -1.935 -1.644; H -2.676 -0.955 -2.066; H -3.143 -2.664 -2.068; H -1.440 -2.215 -1.948; H 1.302 -0.914 0.036; H -0.116 1.181 -1.059"}}, {"species": "CH3", "spin_in_ωB97M-V": "doublet", "in_PBE0-D3(BJ)": {"bond_lengths_Å": {"C–H": [1.08]}, "atoms_Å": "C 0.000 0.000 0.000; H 0.208 0.568 0.894; H -0.318 -1.029 0.076; H 0.110 0.460 -0.970"}}, {"species": "AlH(CH3CH(CH3)NC(CH2)NCH(CH3)CH3)", "spin_in_ωB97M-V": "singlet", "in_PBE0-D3(BJ)": {"ligands": [{"ligand": "CH3CH(CH3)NC(CH2)NCH(CH3)CH3", "count": 1, "distances_Å": {"Al–N": [1.788, 1.788]}, "summed_bond_order": 1.6, "intrinsic_charge_e": -0.82}, {"ligand": "H", "count": 1, "distances_Å": {"Al–H": [1.569]}, "summed_bond_order": 0.92, "intrinsic_charge_e": -0.21}], "centre's_charge_e": {"intrinsic": 1.03, "Bader": 2.32}, "atoms_Å": "Al 0.000 0.000 0.000; C 1.390 1.040 3.155; H 2.041 1.899 3.220; H 1.171 0.500 4.064; C 0.871 0.653 1.980; N 1.042 1.260 0.722; C 1.897 2.397 0.517; H 1.736 3.100 1.345; C 3.371 2.009 0.500; H 4.009 2.894 0.439; H 3.636 1.453 1.400; H 3.581 1.376 -0.366; C 1.501 3.092 -0.773; H 1.620 2.413 -1.623; H 0.461 3.419 -0.736; H 2.131 3.964 -0.956; N 0.035 -0.451 1.730; C -0.472 -1.294 2.776; H 0.349 -1.515 3.470; C -1.594 -0.620 3.558; H -1.905 -1.234 4.407; H -2.461 -0.467 2.911; H -1.273 0.352 3.933; C -0.943 -2.606 2.174; H -0.126 -3.116 1.660; H -1.335 -3.271 2.944; H -1.745 -2.426 1.452; H -0.601 -0.457 -1.376"}}, {"species": "H2", "spin_in_ωB97M-V": "singlet", "in_PBE0-D3(BJ)": {"bond_lengths_Å": {"H–H": [0.74]}, "atoms_Å": "H 0.000 0.000 0.000; H -0.017 0.678 -0.309"}}, {"species": "AlH2(CH3)", "spin_in_ωB97M-V": "singlet", "in_PBE0-D3(BJ)": {"ligands": [{"ligand": "CH3", "count": 1, "distances_Å": {"Al–C": [1.95]}, "summed_bond_order": 0.86, "intrinsic_charge_e": -0.38}, {"ligand": "H", "count": 2, "distances_Å": {"Al–H": [1.589]}, "summed_bond_order": 0.91, "intrinsic_charge_e": -0.24}], "centre's_charge_e": {"intrinsic": 0.86, "Bader": 2.25}, "atoms_Å": "Al 0.000 0.000 0.000; C 1.526 -0.156 1.204; H 1.599 0.713 1.865; H 2.477 -0.270 0.682; H 1.400 -1.026 1.859; H -1.432 0.369 0.581; H 0.150 -0.248 -1.562"}}, {"species": "CH3CH(CH3)NC(CH3)NCHCH3", "spin_in_ωB97M-V": "singlet", "in_PBE0-D3(BJ)": {"bond_lengths_Å": {"C–H": [1.09, 1.1], "C–C": [1.49, 1.5, 1.52], "C–N": [1.26, 1.27, 1.41, 1.45]}, "atoms_Å": "C 0.000 0.000 0.000; H -0.895 0.012 0.628; H 0.660 0.785 0.380; H -0.274 0.222 -1.030; C 0.673 -1.321 0.089; H 0.992 -1.641 1.091; N 0.880 -2.044 -0.923; C 1.519 -3.289 -0.803; C 0.591 -4.431 -0.542; H -0.204 -4.449 -1.290; H 0.112 -4.317 0.434; H 1.147 -5.365 -0.570; N 2.756 -3.485 -0.983; C 3.634 -2.363 -1.262; H 3.065 -1.500 -1.633; C 4.347 -1.955 0.019; H 5.073 -1.163 -0.178; H 3.638 -1.593 0.767; H 4.874 -2.812 0.443; C 4.628 -2.785 -2.330; H 4.110 -3.079 -3.244; H 5.311 -1.968 -2.568; H 5.211 -3.641 -1.983"}}, {"species": "CH3CH(CH3)NCNCH(CH3)CH3", "spin_in_ωB97M-V": "singlet", "in_PBE0-D3(BJ)": {"bond_lengths_Å": {"C–H": [1.09], "C–C": [1.52], "C–N": [1.22, 1.46]}, "atoms_Å": "C 0.000 0.000 0.000; H 0.847 -0.368 0.582; H -0.775 -0.768 0.000; H -0.397 0.886 0.503; C 0.435 0.342 -1.413; H 0.842 -0.559 -1.884; C 1.512 1.412 -1.435; H 1.145 2.328 -0.966; H 1.800 1.646 -2.459; H 2.395 1.076 -0.889; N -0.668 0.769 -2.263; C -1.833 0.888 -1.935; N -3.032 0.934 -1.743; C -3.790 2.076 -1.250; H -4.517 2.312 -2.033; C -2.928 3.299 -0.999; H -3.544 4.143 -0.684; H -2.382 3.589 -1.898; H -2.200 3.099 -0.207; C -4.555 1.654 -0.008; H -5.213 2.458 0.327; H -5.159 0.769 -0.211; H -3.862 1.415 0.802"}}], "relaxed_again_in_plane_waves": {"method": "From the same search, relaxed in rev-vdW-DF2 with the spin held, and with vibrations by finite differences. Its entropy is harmonic, at 1 bar, with softer modes raised to 50 cm⁻¹.", "species": [{"species": "AlH2(iPr-amd)", "in_rev-vdW-DF2": {"spin": "singlet", "entropy_at_298_K_J_per_mol_K": 510, "wavenumbers_cm⁻¹_(imaginary_as_negative)": "44 48 65 85 97 121 128 180 226 229 261 263 274 285 369 373 385 422 455 468 473 485 558 596 600 635 751 820 827 866 901 902 922 927 931 1007 1013 1060 1108 1114 1143 1153 1161 1249 1301 1303 1317 1326 1346 1348 1351 1368 1370 1414 1427 1432 1434 1436 1439 1447 1448 1456 1458 1476 1506 1833 1841 2878 2893 2938 2938 2942 2943 2960 3006 3007 3009 3011 3013 3013 3018 3025 3027 3056"}}]}, "notes_on_the_results": {"doubts": ["In PBE0-D3(BJ), AlH2(CH3CH(CH3)NC(CH3)NCHCH3) keeps 1 stray imaginary mode, of up to 46i cm⁻¹, which pushing the atoms that way didn't remove."]}, "run_times": ["search over shapes, conformers and spins, with the learned potential OrbMol-v2, 5 runs (26 to 30 atoms): 145 to 169 s each on 16 vCPUs (AMD EPYC, Intel Xeon).", "rev-vdW-DF2 relaxations and vibrations in plane waves, in the DFT code (30 atoms): 2,202 s on 16 vCPUs (AMD EPYC).", "single points in four functionals in plane waves, in the DFT code, 10 runs (23 to 30 atoms): 75 to 300 s each on 16 vCPUs (AMD EPYC).", "PBE0-D3(BJ) relaxations and vibrations, in the DFT code, 3 runs (28 to 30 atoms): 173 to 433 s each on 16 vCPUs (AMD EPYC).", "single points in four functionals, with PBE0's charges and bond orders, in the DFT code, 6 runs (28 to 30 atoms): 81 to 138 s each on 16 vCPUs (AMD EPYC).", "survey of the ways to fall apart, with the learned potential OrbMol-v2 (30 atoms): 52 s on 16 vCPUs (Intel Xeon).", "CCSD(T) in a triple-zeta basis, and MP2 in a quadruple-zeta one, in the DFT code, 5 runs (26 to 30 atoms): 34 to 71 s each on one H200.", "CCSD(T) in a triple-zeta basis, and MP2 in a quadruple-zeta one, in the DFT code, 3 runs (29 to 30 atoms): 41 to 93 s each on one H100.", "PBE0-D3(BJ) relaxations and vibrations, in the DFT code, 5 runs (1 to 7 atoms): 3 to 46 s each on 4 vCPUs (AMD EPYC).", "single points in four functionals, with PBE0's charges and bond orders, in the DFT code, 5 runs (1 to 7 atoms): 4 to 16 s each on 4 vCPUs (AMD EPYC).", "CCSD(T) in a triple-zeta basis, and MP2 in a quadruple-zeta one, in the DFT code, 5 runs (1 to 7 atoms): 2 to 7 s each on 4 vCPUs (AMD EPYC).", "single points in four functionals in plane waves, in the DFT code, 6 runs (1 to 27 atoms): 44 to 232 s each on 8 vCPUs (AMD EPYC).", "search over shapes, conformers and spins, with the learned potential OrbMol-v2, 6 runs (2 to 23 atoms): 13 to 74 s each on 4 vCPUs (AMD EPYC).", "PBE0-D3(BJ) relaxations and vibrations, in the DFT code, 4 runs (23 to 27 atoms): 104 to 391 s each on 8 vCPUs (AMD EPYC).", "single points in four functionals, with PBE0's charges and bond orders, in the DFT code, 4 runs (23 to 27 atoms): 96 to 154 s each on 8 vCPUs (AMD EPYC).", "single points in four functionals in plane waves, in the DFT code, in which at least one calculation stopped for want of memory, 3 runs (23 to 26 atoms): 76 to 173 s each on 8 vCPUs (AMD EPYC).", "search for a saddle point, with the learned potential OrbMol-v2, 6 runs (30 atoms): 358 to 909 s each on 16 vCPUs (AMD EPYC, Intel Xeon).", "PBE0-D3(BJ) saddle search and vibrations, in the DFT code, 3 runs (30 atoms): 110 to 157 s each on 16 vCPUs (AMD EPYC).", "CCSD(T) in a triple-zeta basis, and MP2 in a quadruple-zeta one, in the DFT code, 2 runs (23 atoms): 214 to 408 s each on 32 vCPUs (AMD EPYC)."]}